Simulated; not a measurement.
{"formula": "ScCu3Zn2", "space_group": "P6_3/mmc", "property": "plasma frequency and Fermi velocity", "method": {"name": "r²SCAN", "program": "The DFT code and BoltzTraP2 26.3.1", "known_error": "In our tests on 28 metals, its plasma frequencies missed the measured ones by 13% in the median and were mostly too high, most of all in the magnets Fe and FeSn, at 1.7 and 2.6 times the measured."}, "notes": ["BoltzTraP2 interpolated the bands from 672 irreducible k-points. The sums over the Fermi surface are at 300 K, without spin–orbit coupling. The plasma frequency is Drude's, unscreened. All electrons are taken to have one mean free path λ, which isn't calculated. Correlations that make electrons heavier are left out."], "values": {"plasma_frequency_eV": 5.64, "rms_fermi_velocity_1e5_m_per_s": 5.98, "resistivity_times_mean_free_path_1e-16_ohm_m2": 9.75, "lowest_plasma_frequency_eV": 5.6, "highest_plasma_frequency_eV": 5.71, "resistivity_times_mean_free_path_along_best_axis_1e-16_ohm_m2": 9.08, "resistivity_times_mean_free_path_along_worst_axis_1e-16_ohm_m2": 10.1}, "structure": {"cell": {"a": 4.144, "c": 11.467}, "sites": [["Sc", "2b", 0, 0, 0.25], ["Cu", "2a", 0, 0, 0], ["Cu", "4f", "1/3", "2/3", 0.1343], ["Zn", "4f", "1/3", "2/3", 0.5834]], "relaxed_in": "r²SCAN", "starting_structure": "a calculated one from the Alexandria database"}, "ground_state": {"method": "r²SCAN", "program": "dft", "energy_above_hull_meV_per_atom": 52, "magnetic_order": "none"}, "notes_on_the_results": {"notes": ["The plasma frequency is 5.60 eV in the ab plane and 5.71 along c, with a root mean square of 5.64. On their own k-mesh, these sums have 0.48 states per eV and atom at the Fermi level.", "The resistivity times λ is 10.1 × 10⁻¹⁶ Ω m² in the ab plane and 9.08 along c, with a harmonic mean of 9.75."]}, "run_times": {"this_property": ["r²SCAN single point with band energies (12 atoms, 400 k-points, bands at 48 k-points): 28 s on 4 vCPUs (Intel Xeon).", "r²SCAN single point with band energies, 6 runs (12 atoms, 400 k-points): from 12 s (bands at 260 k-points) to 33 s (bands at 320 k-points) on 16 vCPUs, summing to 2.0 min.", "BoltzTraP2, band interpolation and Boltzmann transport, 4 runs (12 atoms, 9 bands): from 7 s (48 irreducible k-points) to 14 s (672 irreducible k-points) on 4 vCPUs (AMD EPYC), summing to 37 s.", "Together these used 36 vCPU-minutes."]}}